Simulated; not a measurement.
{"formula": "FeV3O8", "space_group": "Cm", "property": "infrared spectrum", "method": {"name": "r²SCAN+U (U = 2.5 eV on Fe and 1 eV on V), from the harmonic vibrations at Γ and the Born charges, with those charges from Berry phases, and with the electronic permittivity in HSE06", "program": "dft", "known_error": "In our tests of r²SCAN on 200 measured infrared and Raman lines of 41 crystals, half of the frequencies were within 1.6% and nine in ten within 7%, soft ones worst, but no intensity was compared with a measurement; none of those tests was on a magnet."}, "notes": ["In our tests HSE06's electronic permittivity was 5% below the measured one in MnO, and 7 to 25% below PBEsol+U's in four oxides.", "By symmetry, the optical modes are 22A′ + 11A″, seen in both Raman and infrared spectra.", "Only a few kinds of bond are examined in naming a mode's motion, so it may also stretch others.", "The magnetic order has less symmetry than the atoms, and the modes are averaged over its domains, so any splitting that it causes is left out.", "The lines are at their harmonic, transverse frequencies. Stability away from Γ wasn't calculated. Intensities are areas, averaged over directions and for a mole of the formula as it's written. A relative one has the largest as 100. Brackets give the direction of the field that is absorbed. Only the main shares of the kinetic energy are given.", "The remaining notes are on the crystal's structure and ground state.", "In our tests on oxides, the gap in r²SCAN with a U missed measured ones by 0.5 eV on average, and was about as often too wide as too narrow.", "r²SCAN+U can choose the wrong magnetic order, or give one to a crystal that really has none."], "caution": "Some of these results are doubtful; see the notes after them.", "structure": {"cell": {"a": 11.943, "b": 3.742, "c": 6.453, "beta": 106.49}, "sites": [["Fe", "2a", 0, 0, 0], ["V", "2a", 0.1088, 0, 0.5807], ["V", "2a", 0.303, 0, 0.0138], ["V", "2a", 0.4109, 0, 0.5895], ["O", "2a", 0.0773, 0, 0.3173], ["O", "2a", 0.1552, 0, 0.9489], ["O", "2a", 0.2607, 0, 0.6668], ["O", "2a", 0.3491, 0, 0.3227], ["O", "2a", 0.4611, 0, 0.9414], ["O", "2a", 0.5773, 0, 0.6117], ["O", "2a", 0.8397, 0, 0.0186], ["O", "2a", 0.9522, 0, 0.6481]], "relaxed_in": "r²SCAN+U (U = 2.5 eV on Fe and 1 eV on V)", "starting_structure": "a calculated one from the Alexandria database"}, "values": {"infrared_active_lines": 33, "strongest_line_cm-1": 471, "its_intensity_km_per_mol": 3571, "total_intensity_km_per_mol": 16112, "highest_polar_longitudinal_frequency_cm-1": 1004, "lines": [{"frequency_cm-1": 110, "symmetry": "A″ (∥ b)", "relative_intensity": 9, "raman_active": true, "kinetic_energy": "V 81%"}, {"frequency_cm-1": 146, "symmetry": "A′ (⊥ b)", "relative_intensity": 0, "raman_active": true, "kinetic_energy": "V 56%, O 22%, Fe 21%"}, {"frequency_cm-1": 163, "symmetry": "A′ (⊥ b)", "relative_intensity": 0, "raman_active": true, "kinetic_energy": "O 55%, V 30%, Fe 15%"}, {"frequency_cm-1": 185, "symmetry": "A′ (⊥ b)", "relative_intensity": 0, "raman_active": true, "kinetic_energy": "O 49%, Fe 30%, V 21%"}, {"frequency_cm-1": 187, "symmetry": "A″ (∥ b)", "relative_intensity": 18, "raman_active": true, "kinetic_energy": "V 74%, O 26%"}, {"frequency_cm-1": 205, "symmetry": "A″ (∥ b)", "relative_intensity": 0, "raman_active": true, "kinetic_energy": "Fe 37%, O 32%, V 31%"}, {"frequency_cm-1": 224, "symmetry": "A″ (∥ b)", "relative_intensity": 15, "raman_active": true, "kinetic_energy": "O 73%, Fe 25%"}, {"frequency_cm-1": 242, "symmetry": "A′ (⊥ b)", "relative_intensity": 10, "raman_active": true, "kinetic_energy": "O 61%, V 33%"}, {"frequency_cm-1": 255, "symmetry": "A″ (∥ b)", "relative_intensity": 0, "raman_active": true, "kinetic_energy": "O 83%, V 17%"}, {"frequency_cm-1": 265, "symmetry": "A′ (⊥ b)", "relative_intensity": 34, "raman_active": true, "kinetic_energy": "O 57%, Fe 26%, V 17%"}, {"frequency_cm-1": 278, "symmetry": "A′ (⊥ b)", "relative_intensity": 0, "raman_active": true, "kinetic_energy": "O 79%, V 15%"}, {"frequency_cm-1": 286, "symmetry": "A″ (∥ b)", "relative_intensity": 0, "raman_active": true, "kinetic_energy": "O 96%"}, {"frequency_cm-1": 289, "symmetry": "A′ (⊥ b)", "relative_intensity": 0, "raman_active": true, "kinetic_energy": "O 90%"}, {"frequency_cm-1": 320, "symmetry": "A′ (⊥ b)", "relative_intensity": 8, "raman_active": true, "kinetic_energy": "O 56%, V 39%"}, {"frequency_cm-1": 336, "symmetry": "A′ (⊥ b)", "relative_intensity": 10, "raman_active": true, "kinetic_energy": "O 61%, V 26%"}, {"frequency_cm-1": 354, "symmetry": "A″ (∥ b)", "relative_intensity": 10, "raman_active": true, "kinetic_energy": "O 78%, V 22%"}, {"frequency_cm-1": 361, "symmetry": "A′ (⊥ b)", "relative_intensity": 12, "raman_active": true, "kinetic_energy": "O 64%, V 32%"}, {"frequency_cm-1": 365, "symmetry": "A′ (⊥ b)", "relative_intensity": 26, "raman_active": true, "kinetic_energy": "O 55%, V 27%, Fe 18%"}, {"frequency_cm-1": 383, "symmetry": "A′ (⊥ b)", "relative_intensity": 7, "raman_active": true, "kinetic_energy": "O 87%"}, {"frequency_cm-1": 414, "symmetry": "A′ (⊥ b)", "relative_intensity": 1, "raman_active": true, "kinetic_energy": "O 46%, V 45%"}, {"frequency_cm-1": 441, "symmetry": "A′ (⊥ b)", "relative_intensity": 2, "raman_active": true, "kinetic_energy": "O 77%, V 20%"}, {"frequency_cm-1": 458, "symmetry": "A′ (⊥ b)", "relative_intensity": 21, "raman_active": true, "kinetic_energy": "O 85%"}, {"frequency_cm-1": 471, "symmetry": "A″ (∥ b)", "relative_intensity": 100, "raman_active": true, "kinetic_energy": "O 84%, V 16%", "motion": "stretches V–O"}, {"frequency_cm-1": 493, "symmetry": "A″ (∥ b)", "relative_intensity": 35, "raman_active": true, "kinetic_energy": "O 90%", "motion": "stretches V–O"}, {"frequency_cm-1": 500, "symmetry": "A′ (⊥ b)", "relative_intensity": 5, "raman_active": true, "kinetic_energy": "O 78%, V 20%"}, {"frequency_cm-1": 513, "symmetry": "A′ (⊥ b)", "relative_intensity": 4, "raman_active": true, "kinetic_energy": "O 84%, V 15%", "motion": "stretches V–O"}, {"frequency_cm-1": 522, "symmetry": "A′ (⊥ b)", "relative_intensity": 23, "raman_active": true, "kinetic_energy": "O 89%"}, {"frequency_cm-1": 635, "symmetry": "A″ (∥ b)", "relative_intensity": 2, "raman_active": true, "kinetic_energy": "O 94%", "motion": "stretches V–O"}, {"frequency_cm-1": 688, "symmetry": "A″ (∥ b)", "relative_intensity": 0, "raman_active": true, "kinetic_energy": "O 96%", "motion": "stretches V–O"}, {"frequency_cm-1": 706, "symmetry": "A′ (⊥ b)", "relative_intensity": 4, "raman_active": true, "kinetic_energy": "O 82%, V 18%", "motion": "stretches V–O"}, {"frequency_cm-1": 797, "symmetry": "A′ (⊥ b)", "relative_intensity": 33, "raman_active": true, "kinetic_energy": "O 81%, V 18%", "motion": "stretches V–O"}, {"frequency_cm-1": 848, "symmetry": "A′ (⊥ b)", "relative_intensity": 22, "raman_active": true, "kinetic_energy": "O 85%, V 15%", "motion": "stretches V–O"}, {"frequency_cm-1": 935, "symmetry": "A′ (⊥ b)", "relative_intensity": 35, "raman_active": true, "kinetic_energy": "O 80%, V 20%", "motion": "stretches V–O"}]}, "ground_state": {"method": "r²SCAN+U", "program": "dft", "energy_above_hull_meV_per_atom": 25, "magnetic_order": "antiferromagnetic"}, "notes_on_the_results": {"notes": ["For one entry of the Born tensor of the site O3, r²SCAN+U gives −1.16 e and HSE06 gives −3.55 e. So large a difference is rare in our runs, and either calculation's Born charges may be far off, as may any figure that rests on them.", "The Born charges, as means over directions and each element's atoms, are 4.36 for Fe, 4.72 for V and −2.32 for O. A line's dipole needn't follow from the mean Born charges, since their principal values run from 3.36 to 6.40 for V and from −4.96 to −0.56 for O.", "The remaining notes are on the crystal's structure and ground state.", "Another structure of this formula, one from Alexandria in space group P-1, lies 6 meV per atom below the crystal.", "In its magnetic order, a distortion shifts atoms by up to 0.01 Å, which is averaged out in the structure that is given."]}, "run_times": {"this_property": ["r²SCAN+U finite-difference Γ-point phonons with their ground state (24 atoms, 80 k-points, spin-polarised): 45 min on 16 vCPUs (Intel Xeon).", "r²SCAN+U single point with Berry-phase polarisation, 73 runs (24 atoms, 150 k-points, spin-polarised): 36 s to 2.8 min each on 16 vCPUs, summing to 89 min.", "HSE06 single point (24 atoms, 36 k-points, spin-polarised): 11 min on 16 vCPUs (Intel Xeon).", "HSE06 DFPT permittivity and Born charges with their ground state (24 atoms, 36 k-points, further k-points of its own for the field's response, spin-polarised): 5.8 min on 32 vCPUs (AMD EPYC).", "Together these used 42 vCPU-hours."]}}